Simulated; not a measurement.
{"what": "The passage of one Cu atom through monolayer h-BN with a single N vacancy.", "series": ["Metals through monolayer h-BN with a single N vacancy (the metal changes)", "Cu through openings in monolayer h-BN (the opening changes)"], "method": "Plane-wave PAW DFT in our DFT code, with a smooth cutoff about 510 eV, Gaussian smearing of 0.01 eV, a dipole correction and a search for lower electronic states at each minimum and top. Structures, and every value that names no other method, are from r²SCAN+rVV10 on Γ alone, at its own lattice constant. The values of HSE06+rVV10, rev-vdW-DF2, RPBE are single points at those structures, and not their own minima or saddles. HSE06's rVV10 has our DFT code's own fitted damping. RPBE has no dispersion. The periodic cell is neutral, with one guest, and the sheet free-standing, with no substrate, metal film or field. Energies are static, with no zero-point or thermal terms, and with collinear spin and no spin–orbit coupling.", "search": "The learned potential PET-MAD-S 1.6 proposed the structures: it dropped the atom on up to ten spots of each face (or of one, where they're alike) and put it at 16 random places in the sheet, all within 2.3 Å of the defect's middle, and relaxed 11 ways through, of which 3 had their minima relaxed in DFT. The minima and tops given here were then relaxed in r²SCAN+rVV10, with every atom free and the cell fixed, the tops by a climbing elastic band. The atom was also dropped into the widest channel in r²SCAN+rVV10 itself. The path is the lowest over all those hops, which may be joined through copies by symmetry. Hops that looked far lower than the highest weren't climbed. No path was tried on which the atom stays behind in place of one of the sheet's, so a lower route may exist.", "lab_check": "The barriers are unchecked, as we found no measured one for a metal's passage through a known opening. Against related measurements, mostly on supported sheets or bulk crystals, r²SCAN+rVV10 missed two of our marks. Taking a top under the free atom's energy plus 0.3 eV as passable, it gave 4 of 5 reported outcomes (3 of them inferred with DFT's help), but not the only one that was blocked, Au at bilayer silica. For K on graphene it gave a binding 46% (0.46 eV) stronger, and a height just over 7% lower, than those on graphite, against marks of 25% and 7%. It met our marks on 6 bond lengths in graphene's holes (1.2% off on average; 4 are EXAFS fits of N-doped carbon powders) and on adatoms' sites and magnetism (5 of 6 right, but not Co's site).", "known_errors": "The search can miss a lower path or minimum. A second one, with other random starts and twice the effort, moved 5 of 58 random cases' barriers by over 0.1 eV: one down by 0.4 eV (53%), and four up by 8 to 14%. Another learned potential led DFT to a barrier over 0.1 eV lower in 2 of 27 (by 4 to 5%), and to such a deeper minimum in 1 of 28 (by 7% of its binding). Cells about twice as large moved 10 barriers by 0.05 eV on average (1.5% of their mean, but 45% of the smallest), and their binding energies by up to 7%, though the cases that depend most on the k-mesh weren't among them. In 4 cases VASP, on the same structures, differed by up to 0.02 eV in the barrier (at most 8%) and up to 0.13 eV in the binding energy (29% of that one).", "definitions": "A minimum counts if the guest has pulled none of the sheet's atoms from its place and lies within 3.1 Å of the defect's axis, or else only where no other was found. A landing is the lowest such one that an atom dropped from that side relaxed into, which can lie within the sheet, or at which the proposed paths stopped at over 0.5 Å from the middle on that side, if the way from there has the same top. A barrier is the path's top over that landing, so it leaves out the energy to get away again afterwards. The binding energy is the free atom's and the empty sheet's, less that of the deepest minimum that counts, which needn't lie on the path. A height is over the sheet's middle plane, as that lies about the atom. The solid metal is fcc Cu.", "empty_sheet": {"cell": "B36N35", "unstrained_lattice_constant_A": 2.499, "faces_are_alike": false, "widest_straight_channel_radius_to_the_nuclei_A": 1.39, "buckling_A": 0.49, "cell_moment_muB": {"r²SCAN+rVV10": 1.0, "HSE06+rVV10": 1.0, "rev-vdW-DF2": 1.0, "RPBE": 1.0}, "highest_filled_and_lowest_empty_level_from_the_upper_vacuum_eV": {"r²SCAN+rVV10": [-3.67, -2.22], "HSE06+rVV10": [-3.92, -2.13]}, "about": "This is the lowest form that was found from starts near the plain cut. One whose atoms have hopped to other sites could be lower.", "largest_move_as_the_opening_relaxed_A": 0.35}, "free_atom_moment_muB": {"r²SCAN+rVV10": 1.0, "HSE06+rVV10": 1.0, "rev-vdW-DF2": 1.0, "RPBE": 1.0}, "outcome": "In r²SCAN+rVV10 the opening holds the atom 2.4 eV more tightly than the perfect sheet does, so getting away costs more than passing.", "energies": {"barrier_from_above_eV": {"r²SCAN+rVV10": 2.18, "HSE06+rVV10": 2.45, "rev-vdW-DF2": 2.45, "RPBE": 2.65}, "barrier_from_below_eV": {"r²SCAN+rVV10": 2.18, "HSE06+rVV10": 2.46, "rev-vdW-DF2": 2.45, "RPBE": 2.65}, "binding_energy_eV": {"r²SCAN+rVV10": 2.97, "HSE06+rVV10": 2.52, "rev-vdW-DF2": 2.8, "RPBE": 2.27}, "top_over_the_free_atom_eV": {"r²SCAN+rVV10": -0.79, "HSE06+rVV10": -0.07, "rev-vdW-DF2": -0.36, "RPBE": 0.37}, "deepest_minimum_over_the_solid_metal_eV": {"r²SCAN+rVV10": 1.17}, "top_over_the_solid_metal_eV": {"r²SCAN+rVV10": 3.35}, "deepest_minimum_over_an_adatom_on_the_perfect_sheet_eV": {"r²SCAN+rVV10": -2.39, "HSE06+rVV10": -2.27, "rev-vdW-DF2": -2.46, "RPBE": -2.39}, "top_over_an_adatom_on_the_perfect_sheet_eV": {"r²SCAN+rVV10": -0.21, "HSE06+rVV10": 0.19, "rev-vdW-DF2": -0.01, "RPBE": 0.26}}, "agreement": {"barrier_from_above": "The 4 functionals span 0.47 eV (22% of r²SCAN+rVV10's value), and agree on the sign.", "binding_energy": "The 4 functionals span 0.70 eV (24% of r²SCAN+rVV10's value), and agree on the sign.", "top_over_the_free_atom": "The 4 functionals span 1.16 eV (147% of r²SCAN+rVV10's value), and differ in sign."}, "rates": {"about": "log₁₀ of the passages a second of an atom at the upper landing, by Arrhenius's law with an assumed, and not calculated, attempt frequency of 10¹³ per second. It leaves out getting away on the far side, and the atom's leaving by easier ways.", "at_100_C": {"r²SCAN+rVV10": -16.4, "HSE06+rVV10": -20.1, "rev-vdW-DF2": -20.1, "RPBE": -22.8, "spread_in_decades": 6.3}, "at_400_C": {"r²SCAN+rVV10": -3.3, "HSE06+rVV10": -5.3, "rev-vdW-DF2": -5.3, "RPBE": -6.8, "spread_in_decades": 3.5}}, "landing_from_above": {"height_A": 1.64, "nearest_neighbours_A": {"B": [1.95, 2.2, 2.2]}, "guest_hirshfeld_moment_muB": 0.0, "guest_bader_charge_e": -0.08, "largest_move_of_a_sheet_atom_A": 0.71, "cell_moment_muB": {"r²SCAN+rVV10": 0.0, "HSE06+rVV10": 0.0, "rev-vdW-DF2": 0.0, "RPBE": 0.0}, "highest_filled_and_lowest_empty_level_from_the_upper_vacuum_eV": {"r²SCAN+rVV10": [-4.42, -2.38], "HSE06+rVV10": [-4.67, -2.09]}}, "landing_from_below": {"height_A": -1.64, "nearest_neighbours_A": {"B": [1.95, 2.19, 2.2]}, "guest_hirshfeld_moment_muB": 0.0, "guest_bader_charge_e": -0.09, "largest_move_of_a_sheet_atom_A": 0.89, "cell_moment_muB": {"r²SCAN+rVV10": 0.0, "HSE06+rVV10": 0.0, "rev-vdW-DF2": 0.0, "RPBE": 0.0}, "highest_filled_and_lowest_empty_level_from_the_upper_vacuum_eV": {"r²SCAN+rVV10": [-4.46, -2.39], "HSE06+rVV10": [-4.74, -2.14]}}, "top_of_the_path": {"height_A": -0.0, "nearest_neighbours_A": {"B": [1.79, 1.79, 1.82]}, "guest_hirshfeld_moment_muB": 0.0, "guest_bader_charge_e": -0.17, "largest_move_of_a_sheet_atom_A": 1.12, "cell_moment_muB": {"r²SCAN+rVV10": 0.0, "HSE06+rVV10": 0.0, "rev-vdW-DF2": 0.0, "RPBE": 0.0}, "highest_filled_and_lowest_empty_level_from_the_upper_vacuum_eV": {"r²SCAN+rVV10": [-4.02, -1.68], "HSE06+rVV10": [-4.37, -1.51]}, "energy_of_bending_the_sheet_alone_eV": 2.64}, "path": {"about": "From above to below, in r²SCAN+rVV10. Energies count from the landing from above, and the images' include the smearing's entropy.", "steps": [{"minimum_eV": 0.0, "height_A": 1.64, "nearest_neighbours_A": {"B": [1.95, 2.2, 2.2]}}, {"hop": "climbed", "top_eV": 2.18, "images_height_A": [1.64, 1.64, 1.53, -0.0, -1.17, -1.63, -1.65, -1.64], "images_eV": [0.0, 0.0, 0.21, 2.18, 0.82, 0.02, 0.12, 0.0], "images_cell_moment_muB": [0, 0, 0, 0, 0, 0, 0, 0], "its_dips_relaxed": [{"minimum_eV": 0.0, "height_A": -1.64, "nearest_neighbours_A": {"B": [1.95, 2.2, 2.2]}}]}, {"minimum_eV": 0.0, "height_A": -1.64, "nearest_neighbours_A": {"B": [1.95, 2.19, 2.2]}}], "crosses_this_far_from_the_axis_A": 0.3, "higher_paths_tops_eV": [2.29]}, "structures": {"about": "Cartesian positions in Å, from r²SCAN+rVV10, of the guest and of 24 of the sheet's atoms about its way.", "cell": [[14.996, 0.0, 0.0], [-7.498, 12.987, 0.0], [0.0, 0.0, 14.0]], "empty": ["B -1.09 0.70 0.12", "B -2.47 2.87 -0.01", "N -1.21 2.15 -0.03", "B 1.24 -3.60 -0.13", "B 0.00 -1.43 -0.35", "N 1.23 -2.14 -0.17", "B 1.09 0.70 0.12", "N 2.39 0.00 0.14", "B 0.00 2.91 -0.05", "N 1.21 2.15 -0.03", "N 0.00 4.34 -0.08", "B 2.47 -1.44 0.01", "N 3.73 -2.16 0.04", "B 3.68 0.71 0.12", "B 2.47 2.87 -0.01", "N 3.72 2.15 0.07", "N -3.73 -2.16 0.03", "B -3.68 0.71 0.12", "N -2.39 0.00 0.14", "N -3.72 2.15 0.07", "B -1.24 -3.60 -0.13", "N 0.00 -4.33 -0.15", "B -2.47 -1.44 0.00", "N -1.23 -2.14 -0.17"], "landing_from_above": ["Cu 0.07 -0.04 1.77", "B -1.38 0.79 0.77", "B -2.52 2.90 0.22", "N -1.28 2.18 0.39", "B 1.26 -3.59 -0.06", "B 0.11 -1.29 -0.04", "N 1.29 -2.15 -0.03", "B 1.18 0.55 -0.03", "N 2.51 -0.04 -0.03", "B -0.03 2.85 0.14", "N 1.18 2.05 -0.03", "N -0.01 4.30 0.04", "B 2.55 -1.47 -0.06", "N 3.79 -2.19 -0.09", "B 3.74 0.70 -0.05", "B 2.45 2.82 -0.06", "N 3.73 2.14 -0.07", "N -3.72 -2.14 0.04", "B -3.77 0.74 0.22", "N -2.53 0.02 0.39", "N -3.77 2.18 0.22", "B -1.22 -3.53 -0.06", "N 0.01 -4.30 -0.07", "B -2.48 -1.40 0.13", "N -1.19 -2.05 -0.03"], "landing_from_below": ["Cu -0.06 -0.03 -1.75", "B -1.18 0.55 0.05", "B -2.45 2.82 0.08", "N -1.18 2.05 0.06", "B 1.22 -3.53 0.09", "B -0.11 -1.30 0.05", "N 1.19 -2.05 0.07", "B 1.37 0.79 -0.72", "N 2.52 0.02 -0.34", "B 0.02 2.85 -0.09", "N 1.28 2.18 -0.34", "N 0.01 4.30 0.00", "B 2.48 -1.40 -0.09", "N 3.72 -2.14 0.00", "B 3.77 0.74 -0.19", "B 2.52 2.90 -0.19", "N 3.77 2.18 -0.19", "N -3.79 -2.19 0.02", "B -3.74 0.70 0.03", "N -2.50 -0.04 0.00", "N -3.73 2.14 0.07", "B -1.26 -3.59 0.03", "N -0.01 -4.30 0.07", "B -2.55 -1.47 0.02", "N -1.29 -2.15 0.01"], "top_of_the_path": ["Cu 0.00 0.31 0.00", "B -1.45 0.78 0.94", "B -2.52 2.90 0.29", "N -1.26 2.17 0.42", "B 1.26 -3.61 -0.12", "B 0.00 -1.51 0.00", "N 1.27 -2.16 -0.22", "B 1.45 0.78 -0.93", "N 2.62 0.00 -0.76", "B 0.00 2.85 0.00", "N 1.26 2.17 -0.42", "N 0.00 4.30 0.00", "B 2.52 -1.44 -0.46", "N 3.76 -2.17 -0.33", "B 3.82 0.73 -0.47", "B 2.52 2.90 -0.29", "N 3.77 2.17 -0.36", "N -3.76 -2.17 0.33", "B -3.82 0.73 0.47", "N -2.62 0.00 0.76", "N -3.77 2.17 0.36", "B -1.26 -3.61 0.12", "N 0.00 -4.31 0.00", "B -2.52 -1.44 0.46", "N -1.27 -2.16 0.22"]}, "run_times": ["relaxation with r²SCAN+rVV10 in our DFT code (2 atoms): 4 s on 8 vCPUs (AMD EPYC).", "starting structures, relaxed by the learned potential PET-MAD-S 1.6 (71 atoms): 65 s on 4 vCPUs (AMD EPYC).", "r²SCAN+rVV10 relaxations in our DFT code, with searches for lower electronic states, 20 runs (71 to 72 atoms): 53 to 160 s each on 16 vCPUs (AMD EPYC).", "a search for resting places and paths, by the learned potential PET-MAD-S 1.6 (72 atoms): 453 s on 8 vCPUs (Intel Xeon).", "r²SCAN+rVV10 climbing elastic band in our DFT code, with a search for lower electronic states at its top, 3 runs (72 atoms): 213 to 236 s each on 16 vCPUs (AMD EPYC).", "single points in our DFT code, with searches for lower electronic states, by r²SCAN+rVV10, rev-vdW-DF2, RPBE, 5 runs (1 to 72 atoms): 37 to 100 s each on 16 vCPUs (AMD EPYC).", "HSE06+rVV10 single point in our DFT code, started from r²SCAN+rVV10's, with searches for lower electronic states, 5 runs (1 to 72 atoms): 18 to 37 s each on one H200.", "single points in our DFT code, with searches for lower electronic states, by r²SCAN+rVV10 (71 atoms): 44 s on 16 vCPUs (AMD EPYC).", "r²SCAN+rVV10 relaxation of the solid metal in our DFT code (1 atoms): 9 s on 8 vCPUs (AMD EPYC)."]}